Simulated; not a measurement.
{"formula": "ZnFe2Cl8", "space_group": "C2/m", "property": "effective masses", "method": {"name": "r²SCAN+U+rVV10 without spin–orbit coupling or phonons, as the bare bands' conductivity masses, averaged over each edge's carriers at 300 K", "program": "The DFT code and BoltzTraP2 26.3.1"}, "notes": ["A carrier's mass is the harmonic mean over directions.", "The distance to the next band is the least at one k-point, among the states within 0.1 eV of the edge.", "The moments are held in their order, which a real crystal may have lost at 300 K. Another order, even of nearly the same energy, can halve or double a heavy mass.", "Values are capped at 50 mₑ. A heavier mass is only rough, and the interpolation's noise can make it far too light.", "These masses can depend strongly on the U, and with the same U two codes differed by a quarter in one of our tests. Real carriers in such a crystal may hop as small polarons, which are left out.", "Coordinates of k are in the reciprocal axes of the conventional cell.", "The remaining notes are on the crystal's structure and ground state.", "In our tests on five chlorides and bromides, the gap in r²SCAN with a U was up to 1.5 eV too narrow.", "r²SCAN+U+rVV10 can choose the wrong magnetic order, or give one to a crystal that really has none."], "caution": "Some of these results are doubtful; see the notes after them.", "structure": {"cell": {"a": 12.719, "b": 7.35, "c": 5.948, "beta": 92.54}, "sites": [["Zn", "2a", 0, 0, 0], ["Fe", "4i", 0.1729, 0, 0.6196], ["Cl", "4i", 0.166, 0, 0.2454], ["Cl", "4i", 0.3359, 0, 0.7293], ["Cl", "8j", 0.0813, 0.2297, 0.7662]], "relaxed_in": "r²SCAN+U+rVV10 (U = 2.5 eV on Fe)", "starting_structure": "a calculated one from the Alexandria database"}, "values": {"electron_mass_mₑ": 14, "electron_masses_by_direction_mₑ": {"at 2° from c": 5.5, "at 2° from the normal to the bc plane": 43, "along b": "over 50"}, "electron_density_of_states_mass_mₑ": 16, "effective_density_of_conduction_states_at_300_K_per_cm3": 1.7e+21, "conduction_bottom_at": "near k = (0.07, 0.53, 0.49)", "distance_to_the_next_conduction_band_of_its_spin_eV": 0.0, "hole_mass_mₑ": 4.0, "hole_masses_by_direction_mₑ": {"along b": 2.5, "normal to the bc plane": 3.8, "along c": 12}, "hole_density_of_states_mass_mₑ": 5.7, "effective_density_of_valence_states_at_300_K_per_cm3": 3.5e+20, "valence_top_at": "Γ", "distance_to_the_next_valence_band_of_its_spin_eV": 0.01}, "ground_state": {"method": "r²SCAN+U+rVV10", "program": "dft", "energy_above_hull_meV_per_atom": 72, "magnetic_order": "antiferromagnetic"}, "notes_on_the_results": {"notes": ["Electrons, whose edge lies at a point near k = (0.07, 0.53, 0.49): 5.46 mₑ at 2° from c, 43.4 at 2° from the normal to the bc plane and 110 along b, with a harmonic mean of 13.9. Their density-of-states mass, with all bands and valleys, is 16.4 mₑ. At the edge's own wavevector, the next band of its spin lies 0.06 eV higher. Among the states within 0.1 eV of the edge, that vertical distance falls to zero.", "HSE06 puts the conduction bottom at zone-boundary point k = (1, 0, −0.5), so the electrons' masses may differ from these.", "The remaining notes are on the crystal's structure and ground state.", "The crystal's relaxation moved far from the starting structure."], "on_the_method": {"known_error": "We have no test on magnets or on bands as narrow as its electrons' and holes', whose masses depend strongly on the functional and the U, and whose real carriers often hop as small polarons."}}, "run_times": {"this_property": ["r²SCAN+U+rVV10 single point with band energies, 6 runs (11 atoms, 150 k-points, spin-polarised): from 12 s (bands at 1 k-point) to 2.9 min (bands at 294 k-points) on 16 vCPUs, summing to 7.0 min.", "BoltzTraP2, band interpolation and Boltzmann transport (11 atoms, 22 bands, 566 irreducible k-points): 12 s on 4 vCPUs (AMD EPYC).", "Together these used 1.9 vCPU-hours."]}}